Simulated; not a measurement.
{"formula": "Sr6SbAs2P", "space_group": "P2_1/c", "property": "relaxed structure and formation energy", "method": {"name": "r²SCAN+rVV10", "program": "dft"}, "notes": ["A learned potential took the relaxation's first steps, and DFT finished it. No distortion of lower symmetry was looked for, except any that an order of spins or orbitals brings, so the crystal may be unstable against one.", "The values with spin–orbit coupling rest on a further run, with no atom moved. All the others leave it out.", "The hull is built from a list of measured and predicted phases of these elements, in the same method. Most of those were relaxed by a learned potential and then loosely by DFT, which in a few left the potential's cell as it was.", "A label such as Sr1 counts that element's sites, in the structure's order.", "Our list of phases has no other structure of this formula, so none was compared.", "The gap in r²SCAN+rVV10 is typically 20 to 30% too narrow, by our tests."], "structure": {"cell": {"a": 7.833, "b": 8.307, "c": 13.471, "beta": 123.64}, "sites": [["Sr", "4e", 0.1329, 0.1625, 0.4569], ["Sr", "4e", 0.2088, 0.7059, 0.3915], ["Sr", "4e", 0.4165, 0.1011, 0.2628], ["Sb", "2a", 0, 0, 0], ["As", "4e", 0.2098, 0.0623, 0.7244], ["P", "2d", 0.5, 0, 0.5]], "relaxed_in": "r²SCAN+rVV10", "before_relaxation": {"source": "a calculated one from the Alexandria database", "space_group": "P2_1/c", "cell": {"a": 7.88, "b": 8.354, "c": 13.629, "beta": 123.48}, "sites": [["Sr", "4e", 0.1338, 0.1616, 0.4582], ["Sr", "4e", 0.208, 0.7064, 0.3905], ["Sr", "4e", 0.4152, 0.0996, 0.2637], ["Sb", "2a", 0, 0, 0], ["As", "4e", 0.2088, 0.0623, 0.7233], ["P", "2d", 0.5, 0, 0.5]]}}, "values": {"formation_energy_eV_per_atom": -1.22, "energy_above_hull_meV_per_atom": 97, "cohesive_energy_eV_per_atom": 3.63, "band_gap_eV": 1.26, "gap_is_direct": true, "least_direct_gap_eV": 1.26, "density_g_per_cm3": 3.77, "volume_Å3_per_atom": 36.49, "magnetic_order": "none", "formation_energy_with_spin_orbit_eV_per_atom": -1.221, "band_gap_with_spin_orbit_eV": 1.2, "least_direct_gap_with_spin_orbit_eV": 1.22, "dimensions_of_bonding": 3, "is_polar": false, "nearest_neighbours_Å": {"Sr–P": 2.93, "Sr–As": 3.07, "Sr–Sb": 3.15}, "neighbours": {"Sr1": "1 P at 2.93 Å, 2 As at 3.07 and 3.41 Å and 1 Sb at 3.15 Å [SrPAs₂Sb, with angles of 85 to 140°]", "Sr2": "1 P at 3.10 Å, 2 As at 3.17 and 3.35 Å and 1 Sb at 3.22 Å [SrPAs₂Sb, with angles of 85 to 129°]", "Sr3": "1 P at 3.01 Å, 2 As at 3.13 and 3.14 Å and 1 Sb at 3.33 Å [SrPAs₂Sb, with angles of 86 to 141°]", "Sb": "6 Sr (2 at 3.15, 2 at 3.22 and 2 at 3.33 Å) [octahedron, angles 75 to 105°]", "As": "6 Sr at 3.07 to 3.41 Å", "P": "6 Sr (2 at 2.93, 2 at 3.01 and 2 at 3.10 Å) [PSr₆ octahedron, angles 83 to 97°]"}, "shortest_distances_of_other_pairs_Å": {"Sr–Sr": 3.92}, "lowest_mixture_of_other_formulas": [{"formula": "Sr3As2", "space_group": "Pnma", "share_of_atoms": 0.5, "formation_energy_eV_per_atom": -1.357, "structure_is_by_analogy": true}, {"formula": "Sr3SbP", "space_group": "Pnma", "share_of_atoms": 0.5, "formation_energy_eV_per_atom": -1.277, "structure_is_by_analogy": true}], "energy_above_that_mixture_meV_per_atom": 97}, "notes_on_the_results": {"notes": ["Through its 2 As and 1 P, Sr1 shares edges with 3 Sr, and corners with 9 Sr (Sr–As/P–Sr 74 to 180°). Through their 2 As and 1 P, Sr2 and Sr3 each share an edge with 1 Sr, and corners with 13 Sr (Sr–As/P–Sr 74 to 180°). That count leaves out Sb.", "The formation energy is relative to fcc Sr (ferromagnetic in r²SCAN+rVV10, unlike the real metal; the moments lower that metal by about 8 meV per Sr atom), rhombohedral Sb, grey As and black P (measured enthalpies usually start from red P or else from white P, which lies higher).", "No moments survive from a start with parallel spins.", "The band gap is direct, at Γ. The valence bands are as high at the zone-boundary point k = (0.5, 0.5, −0.5), to within 0.01 eV. Here k is in the reciprocal axes of the conventional cell."], "on_the_method": {"known_error": "On compounds with a large volume per atom in our tests, it missed measured formation enthalpies by 0.06 eV per atom and volumes by 1.7% on average. Its competing phases and elements may have used any of our builds. Put on one zero, their energies agreed within 0.13 meV per atom in nine of ten, but about one magnetic run in fifty ended in another state."}}, "run_times": {"relaxation_and_ground_state": ["The learned potential PET-MAD, first guess at the structure, which DFT may not use (20 atoms): 9 s on 4 vCPUs (AMD EPYC).", "r²SCAN+rVV10 single point (20 atoms, 18 k-points, spin-polarised): 12 s on 16 vCPUs (AMD EPYC).", "r²SCAN+rVV10 single point (20 atoms, 12 k-points): 17 s on 4 vCPUs (AMD EPYC).", "r²SCAN+rVV10 relaxation, 2 runs (20 atoms): 14 s (18 k-points, 5 steps) and 14 s (60 k-points, 2 steps) on 16 vCPUs (AMD EPYC).", "r²SCAN+rVV10 single point with band energies, 2 runs (20 atoms, 18 k-points): 15 s (bands at 27 k-points) and 17 s (bands at 55 k-points) on 16 vCPUs (AMD EPYC).", "r²SCAN+rVV10+SOC single point with band energies (20 atoms, 12 k-points, bands at 11 k-points): 31 s on 16 vCPUs (AMD EPYC).", "Together these used 29 vCPU-minutes."]}}